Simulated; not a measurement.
{"formula": "AgAlF5", "space_group": "Immm", "property": "orbital make-up of the electronic states", "method": {"name": "r²SCAN, with Löwdin's projections of the states", "program": "our DFT code", "known_error": "In our tests on 61 crystals, our DFT code and VASP agreed within 0.05 eV on a centre and 1 point on a share nine times in ten, but another choice of orbitals often changes a share by 10 to 60% of itself, and typically moves a centre by 0.1 eV, or by 0.3 for an early metal's d and 0.7 for a metal's p."}, "notes": ["Our DFT code projects the states on free atoms' orbitals, made orthogonal by Löwdin's method, and our own script averages over energy, so counts and shares are approximate.", "A shell's centre is the mean energy of the middle 80% of its filled states, over all its element's atoms, and its marks are the means around their 10% and 90% points. Its count includes its share of the bonds, so a formally empty shell has one too.", "What a shell has below the lowest energy that is counted, as in the 2s bands of N, O and F, is left out, so its count can be short.", "Energies are from the valence-band top, and states are counted down to −12 eV. A shell may have gaps between its marks, so its centre is a mean and needn't be a level. Weight in a distant band can pull a mark far out, and the centre too.", "The shares of the highest filled and the lowest empty state are means over any states that are degenerate with them. Those within 0.3 eV can differ, since a flatter band nearby can outweigh that state.", "The rest of the states lies in shells that aren't named, such as most elements' outer s, or in no orbital, as between the atoms. Most metals' empty p shells aren't projected on, so their neighbours' counts and shares take in part of that weight.", "The remaining notes are on the crystal's structure and ground state.", "r²SCAN can choose the wrong magnetic order, or give one to a crystal that really has none."], "caution": "The crystal's structure or ground state is in some doubt; see the notes after the results.", "structure": {"cell": {"a": 3.649, "b": 6.439, "c": 7.669}, "sites": [["Ag", "2a", 0, 0, 0], ["Al", "2c", 0.5, 0.5, 0], ["F", "2d", 0.5, 0, 0.5], ["F", "4h", 0, 0.279, 0.5], ["F", "4i", 0, 0, 0.2656]], "relaxed_in": "r²SCAN", "starting_structure": "a calculated one from the Alexandria database"}, "values": {"filled_shells": {"Ag 4d": {"electrons_per_atom": 9.2, "centre_eV": -2.3, "lower_mark_eV": -4.8, "upper_mark_eV": -0.6}, "Al 3p": {"electrons_per_atom": 0.5, "centre_eV": -4.68, "lower_mark_eV": -6.1, "upper_mark_eV": -2.3}, "F 2p": {"electrons_per_atom": 5.7, "centre_eV": -3.27, "lower_mark_eV": -5.5, "upper_mark_eV": -1.3}}, "shares_within_0.3_eV_of_the_valence_band_top_percent": {"Ag 4d": 59, "F 2p": 39, "the rest": 1}, "shares_within_0.3_eV_of_the_conduction_band_bottom_percent": {"Ag 4d": 65, "F 2p": 30, "the rest": 5}, "shares_of_the_highest_filled_state_percent": {"Ag 4d": 57, "F 2p": 42, "the rest": 1}, "shares_of_the_lowest_empty_state_percent": {"Ag 4d": 66, "F 2p": 28, "the rest": 6}}, "ground_state": {"method": "r²SCAN", "program": "our DFT code", "energy_above_hull_meV_per_atom": 61, "magnetic_order": "antiferromagnetic"}, "notes_on_the_results": {"notes": ["The remaining notes are on the crystal's structure and ground state.", "Without a U, the gap in r²SCAN of a compound with moments on an open d shell can be several times too narrow."]}, "run_times": {"this_property": ["Our DFT code, r²SCAN single point with density of states (14 atoms, 180 k-points, 1,089-point k-mesh for the density of states, spin-polarised): 24 s on 16 vCPUs (AMD EPYC)."]}}